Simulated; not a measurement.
{"formula": "Sr5ZnGa2", "space_group": "I4/mcm", "property": "magnetic moments under pressure", "method": {"name": "r²SCAN, from cells of slightly less and more volume with the shape and atoms relaxed, at 0 K", "program": "dft", "known_error": "In our tests of r²SCAN on three strongly magnetic metals, the net moment's fall with pressure was within 12% of the measured one in two of them, but three times too small in YFe₂, and in 29 crystals whose d ln m/d ln V was 1 or more, another meta-GGA found no magnetic order in half, and typically differed by a factor of two in the rest."}, "notes": ["The remaining notes are on the crystal's structure and ground state.", "r²SCAN can give a metal moments that are too large, or that the real one lacks, and can choose the wrong order."], "structure": {"cell": {"a": 8.345, "c": 16.468}, "sites": [["Sr", "4c", 0, 0, 0], ["Sr", "16l", 0.1763, 0.6763, 0.1432], ["Zn", "4a", 0, 0, 0.25], ["Ga", "8h", 0.3952, 0.8952, 0]], "relaxed_in": "r²SCAN", "starting_structure": "a calculated one from the Alexandria database"}, "values": {"log_moment_slope_with_log_volume": 0.07, "hydrostatic_bulk_modulus_GPa": 23.6}, "ground_state": {"method": "r²SCAN", "program": "dft", "energy_above_hull_meV_per_atom": 17, "magnetic_order": "ferromagnetic"}, "notes_on_the_results": {"notes": ["With 2% less and more volume (steps of 0.02 in ln V), and the shape and atoms relaxed, in the same magnetic order, the pressure changes by +0.49 and −0.45 GPa, which is a bulk modulus of 23.6 GPa. Each 1% of volume changes a by 0.33% and c by 0.34%.", "The integral of the spin density's size, which is 0.23 μB per atom, changes by −0.16% when squeezed and by +0.11% when stretched, so d ln m/d ln V is 0.07. The net moment changes by −0.012 and +0.010 μB per formula unit."]}, "run_times": {"this_property": ["r²SCAN relaxation in a fixed cell, 5 runs (16 atoms, 147 k-points, spin-polarised): from 42 s (1 step) to 83 s (3 steps) on 16 vCPUs, summing to 4.6 min."]}}